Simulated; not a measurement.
{"formula": "Pd8ZnSb2", "space_group": "Immm", "property": "relaxed structure and formation energy", "method": {"name": "r²SCAN", "program": "dft", "known_error": "On alloys and other crystals with few anions or none in our tests, it missed measured formation enthalpies by 0.05 eV per atom and volumes by 1.5% on average. Its competing phases and elements may have used any of our builds. Put on one zero, their energies agreed within 0.13 meV per atom in nine of ten, but about one magnetic run in fifty ended in another state."}, "notes": ["A learned potential took the relaxation's first steps, and DFT finished it. No distortion of lower symmetry was looked for, except any that an order of spins or orbitals brings, so the crystal may be unstable against one.", "The values with spin–orbit coupling rest on a further run, with no atom moved. All the others leave it out.", "The hull is built from a list of measured and predicted phases of these elements, in the same method. Most of those were relaxed by a learned potential and then loosely by DFT, which in a few left the potential's cell as it was.", "In our tests the cohesive energies of 22 transition metals missed by 0.4 eV per atom on average, and a compound carries its elements' errors in proportion.", "The states at the Fermi level are averaged over about 0.1 eV.", "A label such as Pd1 counts that element's sites, in the structure's order.", "The formation energy is relative to fcc Pd (ferromagnetic in r²SCAN, unlike the real metal; the moments lower that metal by about 10 meV per Pd atom), hcp Zn and rhombohedral Sb.", "Our list of phases has no other structure of this formula, so none was compared."], "values": {"formation_energy_eV_per_atom": -0.423, "energy_above_hull_meV_per_atom": 18, "cohesive_energy_eV_per_atom": 4.0, "band_gap_eV": 0.0, "states_at_fermi_level_per_eV_per_atom": 0.28, "unenhanced_sommerfeld_coefficient_mJ_per_K2_per_mol_of_atoms": 0.65, "density_g_per_cm3": 10.76, "volume_Å3_per_atom": 16.27, "magnetic_order": "none", "formation_energy_with_spin_orbit_eV_per_atom": -0.416, "band_gap_with_spin_orbit_eV": 0.0, "states_at_fermi_level_with_spin_orbit_per_eV_per_atom": 0.28, "dimensions_of_bonding": 3, "is_polar": false, "nearest_neighbours_Å": {"Pd–Zn": 2.64, "Pd–Sb": 2.65}, "neighbours": {"Pd1": "2 Sb at 2.65 Å, 7 Pd (2 at 2.74, 4 at 2.80 and 1 at 2.98 Å) and 2 Zn at 3.02 Å", "Pd2": "2 Zn at 2.64 Å, 8 Pd (2 at 2.74, 4 at 2.87 and 2 at 2.91 Å) and 2 Sb at 2.90 Å", "Pd3": "3 Sb (1 at 2.68 and 2 at 2.70 Å), 1 Zn at 2.72 Å and 8 Pd (7 at 2.80 to 2.97 and 1 at 3.42 Å)", "Zn": "12 Pd (4 at 2.64, 4 at 2.72 and 4 at 3.02 Å) [cuboctahedron]", "Sb": "10 Pd at 2.65 to 2.90 Å"}, "shortest_distances_of_other_pairs_Å": {"Zn–Sb": 3.68}, "lowest_mixture_of_other_formulas": [{"formula": "Pd20Sb7", "space_group": "R-3", "share_of_atoms": 0.654, "formation_energy_eV_per_atom": -0.439, "structure_is_from": "the Materials Project"}, {"formula": "Pd2Zn", "space_group": "Pnma", "share_of_atoms": 0.273, "formation_energy_eV_per_atom": -0.48, "structure_is_from": "the Materials Project"}, {"formula": "Pd5Sb", "space_group": "C2/m", "share_of_atoms": 0.073, "formation_energy_eV_per_atom": -0.315, "structure_is_by_analogy": true}], "energy_above_that_mixture_meV_per_atom": 18}, "structure": {"cell": {"a": 4.136, "b": 7.382, "c": 11.726}, "sites": [["Pd", "4g", 0, 0.2982, 0], ["Pd", "4i", 0, 0, 0.1398], ["Pd", "8l", 0, 0.232, 0.3403], ["Zn", "2b", 0, 0.5, 0.5], ["Sb", "4j", 0.5, 0, 0.3136]], "relaxed_in": "r²SCAN", "before_relaxation": {"source": "a calculated one from the Alexandria database", "space_group": "Immm", "cell": {"a": 4.179, "b": 7.433, "c": 11.82}, "sites": [["Pd", "4g", 0, 0.2987, 0], ["Pd", "4i", 0, 0, 0.1405], ["Pd", "8l", 0, 0.2309, 0.3403], ["Zn", "2b", 0, 0.5, 0.5], ["Sb", "4j", 0.5, 0, 0.3131]]}}, "notes_on_the_results": {"notes": ["No lower state came from starting with parallel spins."]}, "run_times": {"relaxation_and_ground_state": ["The learned potential PET-MAD, first guess at the structure, which DFT may not use (11 atoms): 12 s on 4 vCPUs (Intel Xeon).", "r²SCAN single point, 5 runs (11 atoms): from 13 s (48 k-points, spin-polarised) to 36 s (540 k-points) on 4 vCPUs (AMD EPYC), summing to 1.8 min.", "r²SCAN relaxation (11 atoms, 288 k-points, 6 steps): 15 s on 16 vCPUs (AMD EPYC).", "r²SCAN single point with band energies (11 atoms, 288 k-points, bands at 192 k-points): 16 s on 16 vCPUs (AMD EPYC).", "r²SCAN single point with density of states (11 atoms, 128 k-points, 1,024-point k-mesh for the density of states): 17 s on 16 vCPUs (AMD EPYC).", "r²SCAN+SOC single point with density of states (11 atoms, 128 k-points, 1,024-point k-mesh for the density of states): 39 s on 16 vCPUs (AMD EPYC).", "Together these used 31 vCPU-minutes."]}}